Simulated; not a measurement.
{"formula": "MoSe2", "space_group": "P6_3/mmc", "property": "point defect", "of": {"defect": "Se vacancy"}, "method": {"name": "r²SCAN+rVV10 supercell at one k-point, searched from several starting structures in PBEsol, corrected for its size, and set against HSE06's band edges", "program": "VASP 6.6.1, with our DFT code for the band edges and the permittivity, our DFT code for the search for higher spins, and pydefect 0.10.1 for the correction", "known_error": "Seven anion vacancies' levels were 0.6 eV from measured ones on average; formation energies were 0.5 eV off for Schottky and Frenkel pairs, nearly all in halides, and a like calculation of neutral oxygen vacancies was 0.8 eV off."}, "notes": ["Charges from +2 to −2 were calculated, in a supercell of 54 atoms whose images lie 9.9 Å apart. There, at one mean-value k-point, away from Γ, VASP relaxed nine defect structures with PBEsol, and then, with r²SCAN+rVV10, the best at each charge that the defect held. A relaxation stops, often at its first step in the second functional, once it is predicted to gain under 4 meV more in the first or 8 meV in the second, and that gain is counted. One that runs out of steps may have up to 50 meV left. The size correction (after Kumagai and Oba) uses a static permittivity of 6.5 to 16.3 by axis.", "The remaining notes are on the crystal's structure and ground state.", "A real form can lie above another if it is made at high pressure or temperature. DFT can also misrank two forms, as r²SCAN puts rutile above anatase, and hcp Co above bcc."], "caution": "Some of these results are doubtful; see the notes after them.", "structure": {"cell": {"a": 3.309, "c": 13.224}, "sites": [["Mo", "2b", 0, 0, 0.25], ["Se", "4f", "1/3", "2/3", 0.1248]], "relaxed_in": "r²SCAN+rVV10", "starting_structure": "a calculated one from the Materials Project"}, "values": {"host_band_gap_eV": 1.48, "stable_charges": [0, -1], "transition_levels": [{"charges": "0/-1", "above_valence_band_eV": 0.99, "below_conduction_band_eV": 0.48}], "formation_energy_with_fermi_level_at_valence_band_top_eV": {"0": 1.91, "-1": 2.9, "-2": 4.47}, "formation_energy_with_fermi_level_in_mid_gap_eV": 1.91, "growth_for_these_energies": {"favours_the_defect": "most", "chemical_potentials_from_elements_at_0_K_eV": {"Se": -1.12}, "in_equilibrium_with": ["elemental Mo"]}, "opposite_growth": {"chemical_potentials_from_elements_at_0_K_eV": {"Se": 0.0}, "in_equilibrium_with": ["elemental Se"], "adds_to_formation_energy_eV": 1.12}, "unpaired_electrons": {"0": 0, "-1": 1}, "capture_of_a_carrier": {"charge_before": -1, "captures": "hole", "zero_phonon_line_eV": 0.99, "relaxation_energy_eV": 0.08, "mean_phonon_energy_meV": null, "huang_rhys_factor": null, "classical_barrier_to_nonradiative_capture_eV": null, "emission_peak_if_radiative_eV": 0.91, "emission_width_at_300_K_eV": 0.15}}, "ground_state": {"method": "r²SCAN+rVV10", "program": "our DFT code", "energy_above_hull_meV_per_atom": 6, "magnetic_order": "none"}, "notes_on_the_results": {"notes": ["The perfect crystal gains by a distortion that a defect or a carrier set off in another calculation, so it is probably unstable at 0 K, and these numbers are for the undistorted form.", "Aligned by the mean electrostatic potential, HSE06's valence-band top lies 0.22 eV below r²SCAN+rVV10's, and its conduction-band bottom 0.20 eV above r²SCAN+rVV10's, whose gap is 1.05 eV with the supercell's settings. Unless it is said below, a deep level stays put while those edges move, so its depth changes by that edge's shift.", "At a charge of 0, its 3 nearest Mo (at first 2.53 Å away) move about 0.05 Å inwards. At a charge of −1, with one unpaired electron and 75% of the atoms' spin on two Mo, its 3 nearest Mo (at first 2.53 Å away) move about 0.05 Å inwards.", "Where a closed shell's last filled and first empty orbitals lay close in energy and were at least partly localised, our DFT code relaxed it in r²SCAN+rVV10 both without spin and as a triplet. For the charge of −2, where they lay 0.15 eV apart, the triplet was then relaxed in VASP too, and there it lies 0.04 eV lower than the closed shell, and so takes its place. So the spin at −2 is unsure in r²SCAN+rVV10. No state with opposed spins and no net moment was sought.", "At a charge of −1 the defect can capture a hole from the valence-band top, which frees 0.99 eV. The atoms then move, by 1.5 amu^½ Å in mass-weighted distance, and give 0.08 eV to phonons, so the emission peaks at 0.91 eV. They relax too little within the cell for the phonons' energy to be told from noise, but by a classical estimate the band is 0.15 eV wide at half its height at 300 K. As it came, that energy is 23 meV, for a Huang–Rhys factor of 3.6, which is only for information. The two states' parabolas cross 2.6 eV up, which is the classical barrier to capture without light. Any error in HSE06's gap passes into these energies. With so little relaxation the barrier can't be told from noise either. In our tests in GaN, this method's emission peaks were 0.15 to 0.9 eV too low.", "The remaining notes are on the crystal's structure and ground state.", "The crystal lies 6 meV per atom above another structure of this formula, one from the Materials Project in space group R3m.", "At its size, the gap in r²SCAN+rVV10 is typically 20 to 40% too narrow, by our tests, and can be under half the real one."]}, "run_times": {"this_property": ["Our DFT code, r²SCAN single point, 2 runs (6 atoms): 4 s (98 k-points) and 5 s (363 k-points) on 4 vCPUs (Intel Xeon).", "Our DFT code, r²SCAN single point with band energies, 4 runs (6 atoms): from 3 s (98 k-points, bands at 22 k-points) to 7 s (98 k-points, bands at 70 k-points) on 4 vCPUs, summing to 19 s.", "Our DFT code, HSE06 single point with band energies (6 atoms, 128 k-points, bands at 3 k-points): 32 s on 16 vCPUs (AMD EPYC).", "Our DFT code, r²SCAN DFPT Γ-point phonons, permittivity and Born charges with their ground state (6 atoms, 128 k-points, 128-point k-mesh for the density and further k-points of its own for the field's response): 53 s on 4 vCPUs (AMD EPYC).", "pydefect, finite-size charge corrections, 12 runs: 2 to 4 s each on 4 vCPUs, summing to 30 s.", "Our DFT code, r²SCAN+rVV10 relaxation of a supercell's atoms, to compare its spins, 2 runs (53 atoms, 1 k-point): 2.0 min (2 steps) and 9.6 min (spin-polarised, 4 steps) on 4 vCPUs (Intel Xeon).", "Its runs, timed or not, include those on the perfect crystal, and any on an element, but not those behind its hull of competing phases."]}}